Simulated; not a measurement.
{"formula": "BPO4", "space_group": "I-4", "property": "the electronic and static permittivities, Born charges and optical vibrations at Γ", "method": {"name": "the dielectric response, starting from the crystal as relaxed in PBE+D3", "program": "our DFT code", "run_in": "PBE+D3", "as_run": ["Our DFT code calculated the response to a field and the vibrations at Γ by perturbation theory in PBE+D3, for the relaxed crystal."], "by_quantity": ["birefringence: PBE+D3, of the electrons alone, at long wavelengths; in size", "refractive index: PBE+D3, of the electrons alone, at long wavelengths"], "in_general": "Perturbation theory gives the electronic permittivity and, except in most magnets, the Born charges. Where it can't take the ground state's functional, another stands in. Harmonic vibrations give the ions' part. Against measurements, r²SCAN's electronic permittivity was typically 5% off (HSE06's 2%), at worst 31% high or 66% low, and the top frequency 3%. Across 120 crystals, r²SCAN's static permittivity was typically 4% off below 20, and 21% above. Our DFT code gives the electrons' response and force constants. A repeat uses VASP. Our own scripts take slopes where runs give only forces or Berry phases, impose symmetry and sum rules, find the modes, and apply Gonze and Lee's formulas."}, "notes": ["Our DFT code calculated the response to a field and the vibrations at Γ by perturbation theory in PBE+D3, for the relaxed crystal."], "structure": {"cell": {"a": 4.357, "c": 6.691}, "sites": [["B", "2a", 0, 0, 0], ["P", "2c", 0, 0.5, 0.25], ["O", "8g", 0.1425, 0.2406, 0.123]], "relaxed_in": "PBE+D3", "starting_structure": "a measured one from the Crystallography Open Database"}, "values": {"electronic_permittivity": 2.65, "static_permittivity": 5.0, "refractive_index": 1.629, "birefringence": 0.009, "lowest_optical_vibration_at_Γ_in_cm⁻¹": 233, "highest_vibration_at_Γ_without_the_longitudinal_shift_in_cm⁻¹": 1083, "highest_vibration_at_Γ_with_the_longitudinal_shift_in_cm⁻¹": 1230}, "notes_on_the_results": {"notes": ["Electronic permittivity ε∞, with the ions held: 2.64 in the plane of a and b and 2.67 along c, with a mean of 2.65. Well below the gap and above the vibrations, the mean gives a refractive index of 1.629, and the birefringence is 0.009, with the higher index for a field along c.", "Born charges in e, as means over directions: B +2.76, P +3.73, O −1.62 (principal values −2.85, −1.06 and −0.95).", "Static permittivity, with the ions free and the cell held: 4.82 in the plane of a and b and 5.35 along c, with a mean of 4.99. Of the 2.34 that the ions add to the mean, 0.50 comes from the vibration at 904 cm⁻¹ (kinetic energy 75% B and 18% O), 0.43 from that at 595 cm⁻¹ (56% O, 30% P and 14% B) and 0.43 from that at 1034 cm⁻¹ (68% O and 32% P). The lowest vibration that adds 0.1 or more is at 514 cm⁻¹ (68% O and 29% P), and adds 0.39. The polar vibrations' mean frequency, weighted by what each adds and taken over inverse squares, is 721 cm⁻¹. That leaves out those under 514 cm⁻¹, which together add only 0.09.", "Optical vibrations at Γ, without the longitudinal shift, in cm⁻¹: 233* (×2), 440, 474, 514*, 582*, 595* (×2), 894*, 904* (×2), 1013*, 1034* (×2), 1083. Those marked * are infrared-active. The lowest one's kinetic energy is 98% O, and the highest one's 100% O. With the field that a long polar wave brings, the highest frequency in any direction is 1230 cm⁻¹, and that vibration's kinetic energy is 56% O, 24% P and 20% B."]}, "run_times": {"this_calculation": ["Our DFT code, PBE+D3 DFPT Γ-point phonons, permittivity and Born charges with their ground state (6 atoms, 144 k-points): 20 s on 4 vCPUs (AMD EPYC)."]}}